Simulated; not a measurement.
{"material": "amorphous Al₈₃Hf₁₇ oxynitride with 28% N", "nominal_atomic_percent": {"Al": 34.72, "Hf": 7.11, "N": 16.29, "O": 41.88}, "how_its_cells_were_made": "The learned potential PET-MAD-S 1.6 cooled 6 melts of about 98 atoms (starting temperature 3600 to 4000 K) at 80 to 89 K/ps, with its pressure corrected to DFT's, to 45% of their starting temperature, and then to 300 K in a few ps. VASP, in r²SCAN+rVV10 without spin, then relaxed each glass's atoms and volume at 0 K. Springs kept the hot anions from pairing. So fast a quench leaves more disorder than a real glass has, and the composition may really crystallise or unmix.", "cell": "Number 1 of 6. One cell's values scatter about the glass's.", "atoms_in_the_cell": {"Al": 34, "Hf": 7, "N": 16, "O": 41}, "structure": {"method": "A learned potential's quench, last relaxed in r²SCAN+rVV10 by our DFT code.", "cubic_cell_side_angstrom": 10.26, "positions_angstrom": {"Al": [[1.86, 9.91, 8.97], [2.25, 4.41, 8.08], [4.4, 1.11, 4.36], [3.51, 1.68, 7.34], [0.61, 2.11, 7.46], [4.97, 8.2, 7.23], [7.58, 2.84, 8.78], [4.5, 0.21, 9.39], [8.64, 1.76, 6.32], [9.52, 5.35, 9.08], [0.7, 6.69, 1.23], [3.25, 8.45, 1.14], [7.48, 10.0, 0.08], [5.76, 7.51, 9.82], [7.6, 0.84, 3.85], [9.34, 8.31, 9.28], [7.32, 8.78, 4.48], [10.14, 7.21, 4.25], [2.39, 1.05, 1.64], [0.61, 7.23, 7.11], [3.94, 3.66, 3.24], [5.17, 8.86, 2.73], [9.7, 9.68, 6.15], [7.09, 10.02, 7.11], [4.15, 3.22, 10.18], [1.11, 3.68, 0.56], [9.75, 2.0, 2.37], [2.43, 7.17, 8.91], [6.08, 5.92, 3.58], [0.96, 4.77, 3.57], [6.89, 4.64, 0.55], [5.29, 5.16, 8.28], [9.7, 1.08, 9.97], [9.84, 9.46, 2.17]], "Hf": [[2.52, 8.7, 4.73], [6.08, 3.3, 6.0], [5.92, 1.98, 1.92], [8.27, 4.09, 3.7], [7.59, 6.55, 6.45], [3.21, 5.67, 5.5], [1.48, 1.87, 4.45]], "N": [[0.16, 1.13, 5.98], [2.17, 2.91, 7.09], [8.05, 0.07, 5.47], [0.99, 8.34, 8.58], [2.12, 6.09, 7.35], [0.74, 0.63, 2.66], [5.82, 0.21, 3.52], [0.02, 3.15, 3.65], [9.28, 6.34, 7.55], [7.89, 2.11, 2.49], [9.38, 9.68, 0.41], [0.59, 8.36, 5.58], [3.33, 8.73, 2.93], [2.92, 10.06, 0.28], [3.29, 1.84, 3.05], [6.99, 5.14, 5.04]], "O": [[8.02, 1.28, 9.58], [6.67, 4.11, 7.81], [2.88, 0.32, 5.14], [3.85, 7.68, 5.86], [5.84, 0.39, 0.56], [7.06, 5.05, 2.28], [2.26, 7.12, 0.47], [4.61, 3.66, 1.59], [8.75, 9.32, 7.73], [5.47, 2.91, 3.92], [5.95, 6.73, 7.69], [5.88, 5.76, 9.97], [9.71, 6.72, 10.26], [2.49, 2.63, 0.55], [9.25, 2.82, 7.71], [4.41, 5.41, 3.76], [8.5, 7.56, 4.95], [7.35, 8.3, 9.79], [0.87, 4.49, 9.28], [4.36, 1.95, 8.93], [7.84, 2.66, 5.07], [6.22, 7.67, 3.51], [8.34, 4.31, 9.83], [4.68, 1.79, 6.03], [5.67, 9.66, 8.2], [1.64, 6.37, 4.32], [5.03, 8.14, 1.05], [3.74, 4.57, 9.1], [6.23, 3.05, 0.03], [8.31, 9.57, 3.07], [6.43, 8.51, 6.12], [4.55, 4.66, 6.59], [10.1, 2.48, 0.72], [2.45, 3.96, 4.33], [1.08, 5.01, 1.76], [0.75, 1.02, 8.85], [3.19, 0.01, 7.87], [9.62, 5.58, 3.81], [4.1, 7.77, 8.85], [7.05, 1.66, 7.28], [0.22, 7.82, 2.54]]}}, "density": {"method": "The volume that VASP's r²SCAN+rVV10 gave after the learned potential's quench.", "known_error": "It was 4% from the measured density (root mean square) in 45 oxide glasses and dense films.", "g_per_cm3": 4.68}, "thermal_conductivity": {"method": "Calculated by the harmonic theory of Allen and Feldman, in r²SCAN+rVV10 without spin, by our plane-wave PAW DFT code. That relaxed the cell's atoms again at its volume, to 0.003 eV/Å, and found its force constants by perturbation theory, at 500 eV and Γ. They were interpolated to 4×4×4 wavevectors, with the long-ranged forces of the Born charges. A mode's diffusivity sums its couplings to the others by the heat flux, and we gave that sum's delta function a Gaussian's standard deviation of 1.5 meV, which is four spacings of the lower half of the modes. The modes have Bose–Einstein statistics, and the structure is frozen at every temperature. Anharmonicity, the long free paths of sound waves, any electrons' heat and a film's interfaces are left out.", "known_error": "It usually reads low, and it failed its check on films. For about 55 bulk oxide glasses at room temperature, it gave a median 0.8 of the measured value, and 0.65 to 1.1 for eight in ten. About a quarter of those were measured as diffusivities, which we multiplied by our own heat capacities. For 19 oxide and nitride films the median was 0.8 too, but that range was 0.5 to 1.6, and it predicted the changes between one laboratory's films no better than assuming none. In–Zn and In–Ga–Zn oxides read 0.45 to 0.75, and no oxide of Hf or Zr could be checked. Other temperatures are nearly unchecked, and the cold values can be much lower still, as Si₃N₄'s was at 100 K.", "at_300_k_w_per_m_k": 1.19, "along_x_y_and_z_at_300_k_w_per_m_k": [1.26, 1.26, 1.05], "by_temperature_w_per_m_k": {"100 K": 0.432, "150 K": 0.701, "200 K": 0.914, "250 K": 1.07, "300 K": 1.19, "400 K": 1.35, "500 K": 1.44, "600 K": 1.49}}, "dielectric_response": {"method": "Perturbation theory in r²SCAN+rVV10 by our DFT code, on a shifted 2×2×2 mesh, with the ions' part from the harmonic modes at Γ. One soft mode can dominate that part in a cell.", "known_error": "These weren't themselves checked against measurements. In 356 oxide cells both constants were a median 2% above those of a method in VASP, whose static constant erred by about 25% against measured oxides. That one was 1.6 to 1.8 times too high for five of nine films with much La or Zr, and only 0.4 to 0.6 of the four highest measured constants, those of Nb₂O₅, SrTa₂O₆, LaLuO₃ and a bismuth borate.", "electronic_dielectric_constant": 3.69, "static_dielectric_constant": 12.7, "mean_born_charges_e": {"Al": 2.79, "Hf": 4.49, "N": -2.49, "O": -2.1}}, "run_times": ["r²SCAN+rVV10 relaxation, perturbation theory with a field and Allen–Feldman sums in our DFT code (98 atoms): 460 s on 16 vCPUs (AMD EPYC)."]}